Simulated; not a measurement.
{"formula": "RbBa2ReN4", "space_group": "Pmn2_1", "property": "spin–orbit splittings at the band edges", "method": {"name": "r²SCAN with spin–orbit coupling", "program": "dft", "known_error": "In our tests on 11 semiconductors with no atom heavier than tellurium, r²SCAN's split-off energies were typically 5% under the measured ones (in Carrier and Wei, arXiv:cond-mat/0403409), while its gaps are usually too narrow, and its spin splittings have had only one test against measurement (Sakano et al., arXiv:1205.3005)."}, "notes": ["The bands, and so the gap, were made self-consistent with spin–orbit coupling, with no atom moved.", "Coordinates of k are in the reciprocal axes of the conventional cell.", "The remaining notes are on the crystal's structure and ground state.", "The gap in r²SCAN is typically 20 to 30% too narrow, by our tests."], "structure": {"cell": {"a": 8.667, "b": 6.253, "c": 6.047}, "sites": [["Rb", "2a", 0, 0.1649, 0], ["Ba", "4b", 0.2425, 0.7054, -0.004], ["Re", "2a", 0, 0.7291, 0.5247], ["N", "2a", 0, 0.523, 0.7361], ["N", "2a", 0, 0.5897, 0.2568], ["N", "4b", 0.1742, 0.8837, 0.5662]], "relaxed_in": "r²SCAN", "starting_structure": "a calculated one from the Alexandria database"}, "values": {"r²SCAN_gap_without_the_coupling_eV": 2.5, "r²SCAN_gap_with_the_coupling_eV": 2.49, "valence_top_at": "near k = (0, 0.17, 0)", "conduction_bottom_at": "near k = (0, 0.08, 0)", "valence_spin_splitting_meV": 12, "conduction_spin_splitting_meV": 8, "conduction_spin_splitting_coefficient_α_eV_Å": 0.05}, "ground_state": {"method": "r²SCAN", "program": "dft", "energy_above_hull_meV_per_atom": 24, "magnetic_order": "none"}, "notes_on_the_results": {"notes": ["Without the coupling, neither edge is a threefold level that lies clear of the other bands, so no split-off energy is given.", "Spins at the valence edge: the band's two branches lie 12 meV apart. The edge lies 0.168 Å⁻¹ from Γ, where time reversal makes them meet, and 26 meV higher than the band there. That is more than the splitting, so the edge has been moved by something else, and no linear coefficient describes it. Close to Γ the band's branches part by 2αk, with α of 0.10 eV Å along [1 0 0], 0.06 along [0 1 0], and next to nothing at right angles to both, which doesn't count as the edge's.", "Spins at the conduction edge: the band's two branches lie 8.1 meV apart. The edge lies 0.084 Å⁻¹ from Γ, where time reversal makes them meet, and 3.1 meV lower than the band there. Near Γ they part by 2αk, with a linear coefficient α of 0.05 eV Å along [0 1 0] and next to nothing across it. The spins keep mostly to one axis, along [1 0 0]. Their component along it makes up 95% of their squared length, with each direction of k weighted by its splitting squared. Rashba's pattern makes up 72% of the spins' squared length, with the same weights.", "The remaining notes are on the crystal's structure and ground state.", "The crystal lies 24 meV per atom above another structure of this formula, one built by analogy with a form of LiBa₂ReN₄, in space group P2_1."]}, "run_times": {"this_property": ["r²SCAN+SOC single point with band energies (16 atoms, 36 k-points, with a search for the band edges over many further k-points): 2.4 min on 16 vCPUs (Intel Xeon)."]}}